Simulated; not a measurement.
{"formula": "CaB6", "space_group": "Pm-3m", "property": "electric field gradients and quadrupole couplings", "method": {"name": "r²SCAN", "program": "dft", "known_error": "In our tests on 74 crystals, 83 quadrupole couplings of various elements lay typically 10% from the measured ones, and within 25% four times in five, though small ones can be far off."}, "notes": ["The gradients are for atoms at rest. Vzz is the tensor's principal value of largest size. A coupling is the size of eQVzz/h, for the isotope's tabulated quadrupole moment Q (Stone, IAEA, INDC(NDS)-0833, 2021)."], "caution": "The crystal's structure or ground state is in some doubt; see the notes after the results.", "structure": {"cell": {"a": 4.137}, "sites": [["Ca", "1a", 0, 0, 0], ["B", "6f", 0.202, 0.5, 0.5]], "relaxed_in": "r²SCAN", "starting_structure": "a measured one from the Crystallography Open Database"}, "values": {"sites": {"Ca": {"Vzz_1e21_V_per_m2": 0.0}, "B": {"Vzz_1e21_V_per_m2": -1.24, "asymmetry": 0.0, "Vzz_axis": "along ⟨100⟩ (towards a neighbouring B)", "isotope": "11B", "quadrupole_coupling_size_MHz": 1.21, "highest_NQR_line_MHz": 0.607}}}, "ground_state": {"method": "r²SCAN", "program": "dft", "energy_above_hull_meV_per_atom": 0, "magnetic_order": "none"}, "notes_on_the_results": {"notes": ["By Löwdin's projections, B's p orbital along the axis of Vzz holds 0.94 electrons, and the two across it 0.78 each on average. These counts move charge from anions to cations, so they compare only between sites with like neighbours, and to about 0.03 electron. So small an imbalance says little about the gradient.", "The remaining notes are on the crystal's structure and ground state.", "The ground state's bands, in r²SCAN, touch or overlap only slightly, and that functional can close a real gap."]}, "run_times": {"this_property": ["r²SCAN single point with electric field gradients, 2 runs (7 atoms): 2 s (2,916 k-points) and 3 s (5,488 k-points) on 4 vCPUs (AMD EPYC).", "r²SCAN single point (7 atoms, 1,372 k-points): 6 s on 4 vCPUs (Intel Xeon).", "Together these used 44 vCPU-seconds."]}}